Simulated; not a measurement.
{"material": "anatase TiO₂ with 4 Ta for Ti and 1 Ti vacancy in 12 formula units, in the lowest arrangement found, stress-free", "wanted": "its permittivity, soft modes and gap, as a capacitor's dielectric", "series": ["anatase TiO₂ with 4 M for Ti and 1 Ti vacancy in 12 formula units, in the lowest arrangement found, stress-free: M changes", "anatase TiO₂ with n times 4 Ta for Ti and 1 Ti vacancy, in the lowest arrangement found, stress-free: the share changes"], "method": "Plane-wave PAW DFT in VASP 6.6.1 (a patched build, r10), at 0 K and without spin, in a neutral periodic cell, Ti₇Ta₄O₂₄. It has a cutoff of 600 eV, mostly the GW potentials, a correction for Pulay stress, and 16 k-points, moved a quarter of a step off Γ. The learned potential PET-MAD relaxed all 174 distinct arrangements of the added and missing atoms. It then searched for distortions from 222 shaken starts, and PBEsol relaxed its lowest 6 minima and went on from the lowest. The arrangements had two searches, of which the second and longer favoured symmetric ones, and replaced the first only if PBEsol put it 3 meV per formula unit lower. As the cell repeats, its added Ta atoms form endless rows of sites under 4 Å apart. Each functional relaxed the atoms and the lattice itself, and went on downhill wherever a vibration at Γ was unstable, alone or with a strain, whose stiffness was taken from the learned potential. So only distortions with this cell's period were tried. Force constants are by central differences: along all 102 directions in PBEsol, and along the soft and polar ones (22 in r²SCAN+rVV10 and 23 in the LDA) in the others, with PBEsol's between the rest. Optical permittivities and Born charges are by perturbation theory, which VASP doesn't have for meta-GGAs. So each permittivity that is labelled r²SCAN+rVV10 has that functional's structure and forces, but PBEsol's optical part and Born charges on that structure. For fields of 1 MV/cm, the atoms are relaxed at fixed strain under the field's forces on their zero-field Born charges, with the symmetry that the field leaves. Gaps are on a finer mesh through Γ. A hybrid's is for the r²SCAN+rVV10 structure, as PBEsol's gap there plus the hybrid's change from it on a coarse mesh. The dielectric-dependent hybrid is PBE0 with its share of exact exchange set to 1 over PBEsol's mean optical permittivity there.", "definitions": "Permittivities are relative and at fixed strain, for one domain with classical ions at 0 K, and have no part from moving walls, hopping defects or carriers. a, b and c are the conventional axes of the ideal anatase structure, as this cell deforms them. Where it shears them, values along a, b and c are along the three perpendicular directions that lie nearest to them. A mean is a third of the trace. A numerical range is for every force constant being 0.1 eV/Å² stiffer or softer, and a permittivity is given as over a value where a direction that carries a dipole is too flat to resolve. The permittivity between two fields is the change in electric displacement over the change in field, each applied to the relaxed cell. An axis's soft mode is the lowest transverse vibration that gives at least a tenth of the ions' permittivity along it, or else the one that gives most. Where several give about a tenth, a slight change in the forces can change which that is. A negative frequency is an imaginary one. A polar distortion is one that allows a polarisation which the ions on their ideal sites wouldn't, and may be only a dopant's off-centring. Shifts are from the nearest ideal sites, less the anions' mean shift. Their polarisation has no part from the electrons, and includes that of the atoms that move around a dopant or vacancy, which isn't ferroelectricity. Space groups hold within 0.012 Å, and coordinations are Hoppe's effective ones. A cell's framework is the bonds of the cations on Ti's sites, up to 1.3 times each one's mean length. The cell counts as its phase while it keeps most of the ideal framework's bonds, gains few others, and keeps roughly its shape, so it may be tilted, distorted, or rebuilt around a dopant.", "known_errors": ["Against measurements, where the first method is judged by marks that were set beforehand. In these checks alone, a cell with any polar distortion counts as having a 1/ε of 0, since none of the measured crystals is ferroelectric.", "1/ε of rutile, anatase, SnO₂ and GeO₂ at room temperature, in r²SCAN+rVV10, PBEsol and the LDA: 7 values are off by a mean 27%, 31% and 21%, or with signs −23%, −31% and −19% (mark 20%). That misses.", "1/ε of rutile, titanates and BaZrO₃ under 50 K, in r²SCAN+rVV10, PBEsol and the LDA: 6 values are off by a mean 32%, 49% and 31%, or with signs −27%, −49% and −2.7% (mark 20%). That misses.", "1/ε between undoped oxides or their axes, in r²SCAN+rVV10, PBEsol and the LDA: 20 changes are off by 23%, 24% and 26% of their mean size (mark 50%); the sign is right in 20, 20 and 20 of 20 (mark 80%). That passes. Scored again afterwards, with each polar cell's own permittivity: 20 changes are off by 24%, 26% and 26% of their mean size; the sign is right in 20, 19 and 20 of 20.", "1/ε with doping or alloying, in rutile, perovskites and MgO, where Al in rutile has only a sign, in r²SCAN+rVV10, PBEsol and the LDA: 7 changes are off by 132%, 122% and 136% of their mean size (mark 50%); the sign is right in 8, 5 and 7 of 10 (mark 80%). That misses. Scored again afterwards, with each polar cell's own permittivity: 7 changes are off by 62%, 72% and 63% of their mean size; the sign is right in 8, 6 and 7 of 10.", "SrTiO₃'s permittivity between ±1 MV/cm at room temperature, from a fit that is probably extrapolated, and which of two directions in rutile a field lowers more, in r²SCAN+rVV10, PBEsol and the LDA: 1 value is off by 39%, 54% and 17%, or with signs 39%, 54% and 17% (mark 30%); the sign is right in 1, 1 and 1 of 1 (mark 100%). That misses.", "Undoped oxides' soft modes at room temperature, in r²SCAN+rVV10, PBEsol and the LDA: 11 values are off by a mean 17%, 27% and 15%, or with signs −14%, −27% and −9% (mark 15%). That misses.", "Undoped oxides' lattice constants at room temperature, in r²SCAN+rVV10, PBEsol and the LDA: 12 values are off by a mean 0.2%, 0.3% and 1.2%, or with signs −0.2%, −0.3% and −1.2% (mark 0.5%). That passes.", "Undoped oxides' optical permittivity, which for the first method is PBEsol's on its structure, in r²SCAN+rVV10, PBEsol and the LDA: 7 values are off by a mean 15%, 16% and 15%, or with signs 15%, 16% and 15% (mark 10%). That misses.", "Undoped oxides' gaps, mostly optical ones, in HSE06, the dielectric-dependent hybrid, r²SCAN+rVV10, PBEsol and the LDA: 18 values are off by a mean 8%, 6%, 29%, 42% and 40%, or with signs −2.6%, 3.0%, −29%, −42% and −40% (mark 10%); 11 changes are off by 38%, 20%, 38%, 48% and 43% of their mean size (mark 50%); the sign is right in 10, 11, 10, 9 and 10 of 11 (mark 80%). That passes.", "A ferroelectric cell's permittivity is that of one frozen domain. So a dopant or strain that makes it more polar can lower it here, and yet raise it at room temperature, by bringing the Curie point nearer. No such permittivity has a check against measurements.", "A finer k-mesh moved a soft mode's force constant by up to 0.1 eV/Å² in rutile, anatase and SrTiO₃, which is about 3% of a permittivity of 100, and 30% of one of 1,000. Equivalent axes can differ by as much. Four cases were repeated whole on finer meshes, which moved their gaps by under 1%.", "In the first 63 repeats in Quantum ESPRESSO, with other potentials, PBEsol's 1/ε differed by a median 3%. Soft crystals differed more: KTaO₃'s permittivity was about 330 here and 2,500 there, and BaO's 109 and 75.", "A doped cell is one arrangement, and not an average over them. So the arrangement, and the cell's shape, can decide the sign of a change, and of a trend with the share.", "The learned potential slightly favours polar forms. Of the first 135 cells that were searched again from another seed, two ended lower, by 1 and 4 meV per formula unit. "], "static_permittivity_along_a_b_c": {"r²SCAN+rVV10": [53.2, 53.0, 21.4], "PBEsol": [60.1, 59.6, 22.6], "LDA": [50.7, 56.0, 21.4]}, "mean_static_permittivity": {"r²SCAN+rVV10": 42.5, "PBEsol": 47.5, "LDA": 42.7}, "optical_permittivity_along_a_b_c": {"PBEsol on the r²SCAN+rVV10 structure": [6.0, 6.05, 5.55], "PBEsol": [5.98, 6.03, 5.55], "LDA": [6.03, 6.09, 5.57]}, "along a (the most polarisable axis in PBEsol)": {"static_permittivity's_numerical_range": {"r²SCAN+rVV10": [52.1, 54.5], "PBEsol": [58.6, 61.9], "LDA": [49.6, 51.9]}, "permittivity_between_fields_of_±1_MV_per_cm": {"r²SCAN+rVV10": 52.7, "PBEsol": 59.0, "LDA": 50.2}, "polarisation_gained_in_each_field_uC_per_cm2": {"r²SCAN+rVV10": [4.45, 4.7], "PBEsol": [4.92, 5.36], "LDA": [4.27, 4.44]}, "energy_stored_in_each_field_J_per_cm3": {"r²SCAN+rVV10": [2.19, 2.35], "PBEsol": [2.39, 2.68], "LDA": [2.11, 2.21]}}, "soft_mode_along_a_b_c_per_cm": {"r²SCAN+rVV10": [194, 239, 308], "PBEsol": [184, 223, 296], "LDA": [189, 61, 307]}, "its_share_of_the_ions'_permittivity": {"r²SCAN+rVV10": [0.3, 0.17, 0.22], "PBEsol": [0.24, 0.15, 0.2], "LDA": [0.23, 0.21, 0.12]}, "the_cell's_lowest_and_highest_optical_vibration_per_cm": {"PBEsol": [64, 990]}, "gap_eV": {"r²SCAN+rVV10": 2.76, "PBEsol": 2.36, "LDA": 2.33, "HSE06": 3.91, "dielectric-dependent hybrid": 3.92}, "dielectric-dependent_hybrid's_share_of_exact_exchange": 0.171, "space_group": {"r²SCAN+rVV10": "P1, whose arrangement is itself polar", "PBEsol": "P1, whose arrangement is itself polar", "LDA": "P1, barely polar"}, "a_b_c_A": {"r²SCAN+rVV10": [3.853, 3.836, 9.504], "PBEsol": [3.853, 3.834, 9.548], "LDA": [3.828, 3.805, 9.444]}, "angles_deg": {"r²SCAN+rVV10": [90.2, 90.0, 90.0], "PBEsol": [90.1, 90.1, 90.0], "LDA": [90.2, 90.1, 90.0]}, "volume_per_formula_unit_A3": {"r²SCAN+rVV10": 35.12, "PBEsol": 35.27, "LDA": 34.39}, "mean_polar_shift_of_Ti_along_a_b_c_A": {"r²SCAN+rVV10": [0.008, -0.016, -0.034], "PBEsol": [0.008, -0.015, -0.034], "LDA": [0.006, -0.016, -0.034]}, "polarisation_of_the_ions'_shifts_by_formal_charges_uC_per_cm2": {"r²SCAN+rVV10": 1.0, "PBEsol": 1.1, "LDA": 0.9}, "what_explains_them_in_r²SCAN+rVV10": {"by_element": {"Ti": {"mean_bond_A": 1.949, "shortest_bond_A": 1.794, "coordination": 5.8, "largest_shift_A": 0.19, "mean_PBEsol_born_charge_along_a_b_c_e": [5.85, 6.43, 5.55]}, "Ta": {"mean_bond_A": 1.955, "shortest_bond_A": 1.837, "coordination": 5.6, "largest_shift_A": 0.21, "mean_PBEsol_born_charge_along_a_b_c_e": [7.97, 6.89, 6.25]}, "O": {"largest_shift_A": 0.33, "mean_PBEsol_born_charge_along_a_b_c_e": [-3.03, -3.02, -2.66]}}, "framework's_bonds": {"ideal": 66, "lost": 0, "new": 0}, "valence_edge": {"over_the_mean_potential_at_the_oxygen_cores_eV": 122.29, "elements'_shares": {"O": 0.96}}, "conduction_edge": {"over_the_mean_potential_at_the_oxygen_cores_eV": 125.06, "elements'_shares": {"Ti": 0.79, "Ta": 0.16, "O": 0.06}}}, "changes": {"from": "anatase TiO₂, stress-free", "1000 over the mean static permittivity": {"r²SCAN+rVV10": 2.5, "PBEsol": 1.8, "LDA": 1.0, "methods_agree_on_the_sign": "yes"}, "the permittivity between fields of ±1 MV/cm along the most polarisable axis": {"r²SCAN+rVV10": -4.6, "PBEsol": -3.6, "LDA": -2.9, "methods_agree_on_the_sign": "yes"}, "the gap, in eV": {"r²SCAN+rVV10": 0.21, "PBEsol": 0.22, "LDA": 0.22, "HSE06": 0.22, "dielectric-dependent hybrid": 0.42, "methods_agree_on_the_sign": "yes"}}, "r²SCAN+rVV10_structure": {"cell_A": [[7.707, 0.001, -0.003], [1.926, 5.747, 4.742], [1.925, -5.762, 4.76]], "fractional_positions": {"Ti": "0.0071 0.3262 0.6618; 0.0024 0.0027 0.9978; 0.9936 0.6691 0.3420; 0.3815 0.0608 0.3998; 0.5003 0.9976 0.0052; 0.8833 0.0755 0.4112; 0.8748 0.7511 0.7510", "Ta": "0.4999 0.3226 0.6633; 0.3718 0.4363 0.1067; 0.3803 0.7532 0.7301; 0.8624 0.4328 0.0955", "O": "0.1047 0.1246 0.4515; 0.1067 0.4516 0.1220; 0.3886 0.5430 0.8833; 0.2676 0.2993 0.6187; 0.4697 0.2058 0.8748; 0.6081 0.1192 0.4508; 0.3946 0.2142 0.2101; 0.3780 0.9132 0.5707; 0.2540 0.6300 0.3034; 0.2685 0.9542 0.9651; 0.4862 0.5352 0.5509; 0.6208 0.4295 0.0915; 0.1046 0.7891 0.7899; 0.4798 0.8835 0.2005; 0.8999 0.5432 0.8750; 0.7736 0.2833 0.6275; 0.9909 0.2036 0.8689; 0.8962 0.2093 0.2075; 0.8945 0.8776 0.5462; 0.7791 0.6288 0.2924; 0.7729 0.9595 0.9548; 0.9705 0.5412 0.5467; 0.6059 0.7889 0.7916; 0.9771 0.8774 0.2089"}}, "run_times": ["a search with the learned potential PET-MAD (35 atoms): 203 s on 16 vCPUs (AMD EPYC).", "a search with the learned potential PET-MAD (35 atoms): 291 s on 32 vCPUs (AMD EPYC).", "PBEsol relaxation in VASP, 7 runs (35 atoms): 347 to 780 s each on 32 vCPUs (AMD EPYC, Intel Xeon).", "PBEsol forces on displaced atoms in VASP, 17 runs (35 atoms): 1,142 to 2,359 s each on 32 vCPUs (AMD EPYC, Intel Xeon).", "r²SCAN+rVV10 relaxation in VASP, 2 runs (35 atoms): 1,276 to 1,314 s each on 32 vCPUs (AMD EPYC).", "PBEsol permittivity and Born charges by perturbation theory in VASP, 2 runs (35 atoms): 2,432 to 2,775 s each on 32 vCPUs (AMD EPYC).", "r²SCAN+rVV10 forces on displaced atoms in VASP, 13 runs (35 atoms): 796 to 1,599 s each on 32 vCPUs (AMD EPYC, Intel Xeon).", "r²SCAN+rVV10 relaxation under constant forces in VASP, 2 runs (35 atoms): 1,272 to 1,575 s each on 32 vCPUs (Intel Xeon).", "r²SCAN+rVV10 levels on a fine mesh in VASP (35 atoms): 906 s on 32 vCPUs (AMD EPYC).", "PBEsol relaxation under constant forces in VASP, 2 runs (35 atoms): 444 to 815 s each on 32 vCPUs (AMD EPYC, Intel Xeon).", "PBEsol levels on a fine mesh in VASP, 2 runs (35 atoms): 519 to 739 s each on 32 vCPUs (AMD EPYC).", "LDA relaxation in VASP (35 atoms): 616 s on 32 vCPUs (AMD EPYC).", "LDA forces on displaced atoms in VASP, 6 runs (35 atoms): 266 to 2,181 s each on 32 vCPUs (AMD EPYC, Intel Xeon).", "LDA permittivity and Born charges by perturbation theory in VASP (35 atoms): 1,507 s on 32 vCPUs (AMD EPYC).", "LDA relaxation under constant forces in VASP, 2 runs (35 atoms): 464 to 608 s each on 32 vCPUs (AMD EPYC).", "LDA levels on a fine mesh in VASP (35 atoms): 290 s on 32 vCPUs (Intel Xeon).", "HSE06 single point in VASP (35 atoms): 1,793 s on 32 vCPUs (AMD EPYC).", "dielectric-dependent hybrid single point in VASP (35 atoms): 970 s on 32 vCPUs (AMD EPYC)."]}